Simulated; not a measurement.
{"formula": "CaSe", "space_group": "Fm-3m", "property": "relaxed structure and ground state", "method": {"name": "HSEsol", "program": "dft", "in_general": "The crystal is relaxed with density functional theory in a plane-wave PAW code, using HSEsol, a hybrid of PBEsol with a quarter of exact exchange at short range, with spin. DFT starts from a learned potential's guess (PET-MAD or PET-OMat) where that lies near the starting structure, and from the starting structure too where the guess goes far. A few collinear magnetic orders are tried wherever a moment survives, and the relaxation keeps the starting symmetry unless such an order lowers it. All this is at 0 K, for perfectly ordered crystals, without zero-point energy, spin–orbit coupling, a Hubbard U or long-range dispersion forces. Here r²SCAN relaxes each crystal first and searches its magnetic orders. HSEsol then relaxes it again on a coarser k-mesh, and its energy is corrected to the usual mesh by the change that r²SCAN shows between the two. In HSE06, where we tested it, that leaves an error of about 2 meV per atom in an insulator, and up to 20 in a metal. Where both functionals give a crystal no moments and a gap of over 0.15 eV, and r²SCAN shows that the coarser mesh displaces its structure, that is corrected in the same way.", "caveats": ["HSEsol keeps HSE06's screening length, which HSE06's authors chose partly by its agreement with 13 solids' measured band gaps, and this crystal may have been among them."]}, "structure": {"cell": {"a": 5.882}, "sites": [["Ca", "4a", 0, 0, 0], ["Se", "4b", 0.5, 0.5, 0.5]], "relaxed_in": "HSEsol", "starting_structure": "a measured one from the Crystallography Open Database", "before_relaxation": {"space_group": "Fm-3m", "cell": {"a": 5.91}, "sites": [["Ca", "4a", 0, 0, 0], ["Se", "4b", 0.5, 0.5, 0.5]]}}, "values": {"volume_Å3_per_atom": 25.44, "density_g_per_cm3": 3.88, "formation_energy_eV_per_atom": -2.25, "band_gap_eV": 2.85, "least_direct_gap_eV": 3.92, "magnetic_order": "none"}, "measured": ["Measured at an unlisted temperature: a = 5.910 Å (Wyckoff, Crystal Structures, volume 1, 1963; COD 9008607). That cell is probably in the old kX units, and so may be 0.2% too short. The relaxed volume is 1.4% smaller."], "notes_on_the_results": {"notes": ["Relaxed CaSe: space group Fm-3m, 2 atoms in the primitive cell, 25.44 Å³ per atom, 3.88 g/cm³", "Neighbours: Ca has 6 Se at 2.94 Å [CaSe₆ octahedron]. Se has 6 Ca at 2.94 Å.", "Formation energy: −2.250 eV per atom, from fcc Ca (space group Fm-3m) and trigonal Se (space group P3_121).", "Magnetism: no moments.", "r²SCAN had relaxed the crystal to 26.13 Å³ per atom.", "Band gap (HSEsol): 2.85 eV, indirect, from Γ to X. The least direct gap is 3.92 eV, at X. On this structure r²SCAN's gap is 2.45 eV, and its least direct gap is 3.42 eV."]}, "run_times": {"this_calculation": ["The learned potential PET-MAD, first guess at the structure, which DFT may not use (2 atoms): 12 s on 4 vCPUs (Intel Xeon).", "r²SCAN single point, 4 runs (2 atoms): from 1 s (5×5×5 k-mesh) to 4 s (6×6×6 k-mesh, spin-polarised) on 4 vCPUs, summing to 9 s.", "r²SCAN relaxation (2 atoms, 6×6×6 k-mesh, 4 steps): 8 s on 4 vCPUs (Intel Xeon).", "HSEsol relaxation (2 atoms, 5×5×5 k-mesh, 4 steps): 12 s on 16 vCPUs (Intel Xeon).", "r²SCAN single point with band energies, 2 runs (2 atoms, 6×6×6 k-mesh): 2 s (bands at 46 k-points) and 2 s (bands at 6 k-points) on 4 vCPUs.", "HSEsol single point (2 atoms, 6×6×6 k-mesh): 3 s on 16 vCPUs (AMD EPYC).", "Together these used 6.2 vCPU-minutes."]}}